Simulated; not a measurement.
{"formula": "K2CuCrSe4", "space_group": "Fddd", "property": "Bader charges", "method": {"name": "r²SCAN+rVV10, with Bader's analysis of the density", "program": "our DFT code", "known_error": "In our tests on over 100 crystals, our DFT code's and VASP's mean charges of an element differed by 0.01 e in the median, and by about 0.3 e at most, in perchlorates, where our DFT code's match a calculation with all the electrons."}, "notes": ["A Bader charge is not an oxidation state: in a salt it's usually smaller, and in an alloy it also counts how the atoms share the space.", "Our own script averages the atoms' charges, and gives any maximum of the density on a bond between two like atoms of a non-metal or metalloid to those atoms.", "Electrons between the atoms, as in an electride, count as an atom's unless the density has a maximum there.", "The remaining notes are on the crystal's structure and ground state.", "Without a U, r²SCAN+rVV10 can turn an insulating sulfide or selenide with moments into a metal, as r²SCAN did GaV₄S₈ in our tests, though most such metals had no gap in HSE06 either.", "r²SCAN+rVV10 can give a metal moments that are too large, or that the real one lacks, and can choose the wrong order."], "caution": "The crystal's structure or ground state is in some doubt; see the notes after the results.", "values": {"mean_charges_e": {"K": 0.82, "Cu": 0.41, "Cr": 1.14, "Se": -0.8}, "mean_basin_volumes_Å3": {"K": 21.4, "Cu": 14.4, "Cr": 11.2, "Se": 35.4}}, "structure": {"origin_choice": 2, "cell": {"a": 5.656, "b": 12.904, "c": 23.024}, "sites": [["K", "16g", 0.125, 0.125, 0.4443], ["Cu", "8a", 0.125, 0.125, 0.125], ["Cr", "8b", 0.125, 0.125, 0.625], ["Se", "32h", 0.1091, 0.2731, 0.9321]], "relaxed_in": "r²SCAN+rVV10", "starting_structure": "a calculated one, made by putting other elements into a structure from the Materials Project or the Crystallography Open Database and relaxing it with the learned potential PET-OMat"}, "ground_state": {"method": "r²SCAN+rVV10", "program": "our DFT code", "energy_above_hull_meV_per_atom": 77, "magnetic_order": "ferromagnetic", "kind_of_order_is_decided_in_this_method": false}, "notes_on_the_results": {"notes": ["The remaining notes are on the crystal's structure and ground state.", "The magnetic order is undecided, since the lowest states are too close to rank with confidence."]}, "run_times": {"this_property": ["Our DFT code, r²SCAN+rVV10 single point with Bader charges (16 atoms, 320 k-points, spin-polarised): 2.1 min on 16 vCPUs (Intel Xeon)."]}}